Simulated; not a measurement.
{"formula": "NaTlV2Cl8", "space_group": "R-3", "property": "magnetic ground state among collinear orders", "method": {"name": "r²SCAN+U+rVV10 (U = 1 eV on V)", "program": "dft", "known_error": "On oxides and halides with a U in our tests, it told rightly whether a magnet has a net moment or is an antiferromagnet in 158 of 184, missed measured ordered moments by 0.3 μB on average, and gave an order to 10 of 11 that really have none. Its competing phases and elements may have used any of our builds. Put on one zero, their energies agreed within 0.13 meV per atom in nine of ten, but about one magnetic run in fifty ended in another state."}, "notes": ["The moments are spins alone, and a site's is that within a sphere whose radius is about 0.4 of its atom's shortest bond.", "The values with spin–orbit coupling rest on a further run, with no atom moved and the spins started along c. All the others leave it out.", "In our tests on five chlorides and bromides, the gap in r²SCAN with a U was up to 1.5 eV too narrow."], "caution": "Some of these results are doubtful; see the notes after them.", "structure": {"cell": {"a": 6.422, "c": 26.837}, "sites": [["Na", "3a", 0, 0, 0], ["Tl", "3b", 0, 0, 0.5], ["V", "6c", 0, 0, 0.2494], ["Cl", "6c", 0, 0, 0.1665], ["Cl", "18f", -0.0124, 0.3454, 0.9397]], "relaxed_in": "r²SCAN+U+rVV10 (U = 1 eV on V)", "starting_structure": "a calculated one from the Alexandria database"}, "values": {"magnetic_order": "ferromagnetic", "kind_of_order_is_decided_in_this_method": false, "net_moment_μB_per_formula_unit": 4.0, "magnetisation_T": 0.15, "site_moments_μB": {"V": 1.65}, "with_spin_orbit": {"sizes_of_spin_moments_μB": {"V": 1.65}, "net_spin_moment_μB_per_formula_unit": 4.0}, "without_it_on_the_same_k_points": {"sizes_of_spin_moments_μB": {"V": 1.65}, "net_spin_moment_μB_per_formula_unit": 4.0}, "list_of_orders": [{"order": "spins opposed in all of the V–V pairs at 5.78 Å and none at 5.84 Å", "energy_meV_per_magnetic_atom": 0.0}, {"order": "parallel spins", "energy_meV_per_magnetic_atom": 0}, {"order": "spins opposed in all of the V–V pairs at 5.78 Å and all at 5.84 Å", "energy_meV_per_magnetic_atom": 0.1}, {"order": "spins opposed in none of the V–V pairs at 5.78 Å and all at 5.84 Å", "energy_meV_per_magnetic_atom": 0.1}]}, "ground_state": {"method": "r²SCAN+U+rVV10", "program": "dft", "energy_above_hull_meV_per_atom": 94}, "notes_on_the_results": {"notes": ["By their coarse meshes of k-points, the list's energies can be several meV off.", "The lowest orders that were compared lie within 1 meV per magnetic atom of each other, so in this method the crystal would order only below about 10 K, if at all, unless other pairs of spins couple more strongly.", "The magnetic order is undecided, since the lowest states are too close to rank with confidence. One of them has opposed spins and no net moment, and the values are for another.", "This is the lowest state found from nine collinear starts. The list's distances and energies, per V, are from rougher runs with fewer k-points, on the structure relaxed from parallel spins. With the full k-points, and relaxed only where that promised a gain, the best other state lies within 0.1 meV per V of it. The gap depends on the order: in r²SCAN+U+rVV10 and on the same k-points, another state, with opposed spins and no net moment, has a gap that is 0.09 eV wider. The list leaves out further states, from +0.2 up.", "The electrons with a U may settle in several states, and this is the lowest that a search found in this cell."]}}